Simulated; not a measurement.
{"title": "A matched pair for the selective deposition of Mo: MoCl₅, with SiMe₃(NMe₂) as the inhibitor, on Mo(110) and on chlorinated HfO₂", "precursor": "MoCl₅ [molybdenum pentachloride]", "inhibitor": "SiMe₃(NMe₂) [(dimethylamino)trimethylsilane]", "co-reactant": "H₂ [hydrogen]", "series": ["Selective deposition: MoCl₅ [molybdenum pentachloride], after SiMe₃(NMe₂) [(dimethylamino)trimethylsilane], on two surfaces. The first is bare Mo(110), and the second is each member in turn"], "method": "Plane-wave PAW DFT, on periodic slabs. Learned potentials quenched any glass and proposed the poses and paths, and r²SCAN+rVV10 refined the lowest, so it gives the structures, bond lengths and charges. The other functionals' energies are single points on those structures, with hybrids only where the slab has a gap. A lower pose or path may exist, and only a few sorts of first reaction were searched. On a layer those were up to three sorts at what is left of the surface, and one attack on the inhibitor.", "known_errors": "Such calculations failed our test of whether they predict a measured selectivity. A kinetic rule, which we fixed beforehand, turned their energies into a call of growth on one surface, on the other, or with no selectivity. It was right for 22 of 50 published cases (44%), where always saying “no selectivity” is right for 25. Of the 25 selective cases it got 6 and had 3 backwards, and it called 9 of the other 25 selective. Where all the functionals agreed it was right for 19 of 38. On 24 further cases it got 11, as does that same guess. This tests the slabs, the energies and that rule together, and says nothing of any one energy's accuracy. The simpler comparisons of rates that are given here weren't tested themselves, and neither they nor the methods' agreement should be read as a forecast of whether or where a film grows. Each surface is one small, ideal patch, which is taken to stay as it is. A rate is that of the most reactive site that was found, however scarce, so a face with few such sites can seem as reactive as one with many. Steps, grain boundaries, dirt, later reactions, the precursor's decomposition in the gas and the growth of nuclei are left out, so a ratio of first steps' rates isn't a film's selectivity. This method's transition states missed our check against measurements: r²SCAN+rVV10 put 18 of 19, mostly of small molecules on silicon and metals, lower against the gas than experiments do, and was off by 0.38 eV on average (76% of their mean size, or 3.7 decades in a rate at 250 °C), and rev-vdW-DF2 by 0.30 eV (59%). A second check judged r²SCAN+rVV10's mean errors by pass marks that we fixed beforehand. Its measurements are mostly of small molecules, and its desorptions mostly of weakly bound ones, near 200 K. The 55 free-energy barriers to desorption from metals were 22% off, mostly too high, which passes, but is no better than guessing one value for all (rev-vdW-DF2 was 30% off, mostly too low, and misses). Without Au and Ag r²SCAN+rVV10's error is 32%, which would miss. The 31 on bare oxides and graphite were 18% off, which passes (rev-vdW-DF2 was 29% off, and misses). The 20 prefactors of desorption were 1.5 decades off, mostly too high, which only just passes, but is no better than guessing one value for all. The 16 free-energy barriers to a first reaction on metals were 26% off, mostly too low, which misses (rev-vdW-DF2 was 26% off, mostly too low, and misses). The 14 free-energy barriers to a layer's decomposition on metals were 51% off, mostly too high, which misses, and is no better than guessing one value for all (rev-vdW-DF2 was 50% off, and misses). The worst was four times too high, in a perfect layer that left its fragments no free site, and 3 more layers gave no value. The 10 chances that a precursor reacts at a collision were 4.2 decades off, too high in 8, which misses, and is no better than guessing one value for all (rev-vdW-DF2 was 4.0 decades off, too high in 8, and misses). About half of those references are our estimates from the dose that saturates a face, whereas the calculation is for its best site. The 12 chances that H₂ or CH₄ reacts at a collision with a metal were 1.6 decades off, too high in 12, which passes (rev-vdW-DF2 was 1.0 decades off, too high in 10, and passes). The 43 full layers' densities were 27% off, which misses. On metals the outcome was right for 42 of 43 molecules that react on heating, and 18 of 27 that leave whole, which misses. Another 5 of its slowest cases hadn't ended. No rate was checked for a precursor of Mo, Ru or Hf, on a native oxide, or for any precursor on a layer.", "definitions": "Energies are electronic ones, in eV, with no zero-point term. A binding energy, a top and a reaction energy count from the surface and the molecule apart, and are negative where they lie lower. A reaction's top is its highest saddle, or what stands in for one, and its products may lie higher still. Its barrier is that top above the whole molecule's bound state, as it's given. No barrier was searched between that state and the gas or a path's start, so the desorption barrier is taken as the binding's size. A reaction's values are those of the site where its path was followed, and its product may lie lower at another. A table of the fastest reaction's rates takes each method's own fastest at each temperature. But on a layer each reaction's way in from the gas was followed too, and gives the top where it's the harder step. A layer's loss counts from the intact layer, with any co-reactant apart. It's that of one of the better-held molecules, so a weaker one may go sooner, and the last ones later. A method that has no value for it is given r²SCAN+rVV10's in the fates. Those and the uptakes are a freshly dosed layer's, before any co-reactant. A star marks what is bound to the surface, and ·H a molecule or ligand that has taken up a hydrogen.", "rates": {"about": "Rates are by transition-state theory, from each named method's energies on r²SCAN+rVV10's structures, with a value for each temperature. The spread is the range of the methods' logarithms. rev-vdW-DF2 and optB88-vdW are close kin, so their agreement shows little. Gases are ideal, with their translation, rigid rotation, symmetry number and spin. Calculated vibrations are r²SCAN+rVV10's harmonic ones, of the whole molecule and of the surface's light atoms that it engages. A small imaginary one counts as real, and any under 50 cm⁻¹ is raised to that. Vibrations from the clean face are r²SCAN+rVV10's harmonic ones for the same sort of state without the inhibitor, so they leave out any entropy that crowding takes. Estimated vibrations come from a rule of ours, which turns a gas's rigid motions into soft vibrations and is fitted to calculated ones, so their prefactors are only typical ones. On 919 calculated states, most of them outside that fit, it misses the free energy's thermal part by 12% on average (about 13-fold in a rate at 280 °C), and by far more with bulky ligands, so it's shifted to match a like calculated state where there is one. Every site is taken to cover 0.2 nm², to match the calculated one, to ignore its neighbours and to trap each molecule that strikes it while it's empty. Desorption follows from that by detailed balance. “At once” marks a constant over kT/h, about 10¹³ s⁻¹, where this theory fails and no spread is given. A reaction's rate is how fast an unreacted site is converted for good, if that were its only reaction. A product can fall back until its by-product leaves, or until a further step uses it up, which is assumed to take a second. Only the time that a site spends unreacted is counted, so a rate can exceed that step's. A reaction with no barrier, whose product lies below the bound molecule, is taken straight from the gas, with no wait as that molecule, so its rate is an upper limit. A layer's group that leaves as a molecule counts as lost only once it's in the gas. An H atom that splits off an arriving molecule on a metal is assumed not to return. The rate includes the wait for a molecule, so it can't exceed the collisions, and methods that all reach that limit may still differ on the barrier. Tunnelling, other conformers and a weakly bound molecule's free gliding are left out, so the spread isn't the whole error. These are single steps on an ideal face, and not rates of growth.", "celsius": [250, 400, 550], "pressures_Pa": {"precursor": 10, "inhibitor": 100, "co-reactant": 100}}, "surfaces": {"Mo(110)": {"is": "bare Mo(110)", "work_function_eV": {"r²SCAN+rVV10": 4.74}}, "chlorinated HfO₂": {"is": "chlorinated monoclinic HfO₂(-111), with 2.3 terminal Cl and 6.9 bridging Cl per nm²", "note": "Its Cl are crowded, as close as about 3 Å, so taking one off also releases strain.", "slab's_band_edges_from_the_vacuum_eV": {"r²SCAN+rVV10": {"highest_filled": -7.85, "lowest_empty": -4.2}, "HSE06-D3(BJ)": {"highest_filled": -8.45, "lowest_empty": -3.81}}}}, "precursor_on_the_clean_surfaces": {"Mo(110)": {"cell": "1.12 nm², 64 atoms before the gas, 3×3 k-points and 510 eV", "doubts": ["Some of these results are doubtful; see the notes after them."], "whole_molecule": {"held_by": "4 bonds between its Mo and the face's Mo and 8 bonds between its Cl and the face's Mo", "shortest_distances_Å": {"its Mo to the face's Mo": 2.58, "its Cl to the face's Mo": 2.41}, "its_most_stretched_bond": "Mo–Cl, by 16%", "bader_charge_of_the_bound_molecule_e": -1.8, "binding_energy_eV": {"r²SCAN+rVV10": -6.78, "rev-vdW-DF2": -6.31, "optB88-vdW": -6.23, "spread": "0.55 eV (8%)"}, "vibrations": "calculated", "desorption": {"log10_prefactor_per_second_at_400_C": 17.4, "log10_rate_constant_per_second": {"r²SCAN+rVV10": [-46.6, -32.3, -23.3], "rev-vdW-DF2": [-42.0, -28.8, -20.4], "optB88-vdW": [-41.3, -28.2, -19.9], "spread": [5.3, 4.1, 3.4]}}}, "fastest_reaction_by_r²SCAN+rVV10_at_400_C": {"equation": "MoCl₅ → MoCl₄* + Cl*", "doubts": ["Some of these results are doubtful; see the notes after them."], "sort": "scission of its Mo–Cl bond", "bader_charge_of_the_gas's_atoms_at_its_end_e": -2.19, "reaction_energy_eV": {"r²SCAN+rVV10": -7.56, "rev-vdW-DF2": -6.98, "optB88-vdW": -6.85, "spread": "0.71 eV (9%)"}, "vibrations": "calculated", "notes_on_the_results": {"doubts": ["No barrier was found on the path to its product, so its rate is an upper limit."]}}, "notes_on_the_results": {"doubts": ["The search for poses also met a reacted state (MoCl₅ → MoCl₃* + Cl* + Cl*) at about -7.7 eV in r²SCAN+rVV10, below the bound molecule and every product on the surface that is given. No path to it is given, so the molecule may be held more firmly than these values and rates suggest."]}}, "chlorinated HfO₂": {"cell": "1.31 nm², 120 atoms before the gas, 1×1 k-points and 540 eV", "whole_molecule": {"held_by": "1 bond between its Mo and the face's Cl", "shortest_distances_Å": {"its Mo to the face's Cl": 2.79}, "its_most_stretched_bond": "Mo–Cl, by 3%", "bader_charge_of_the_bound_molecule_e": -0.07, "binding_energy_eV": {"r²SCAN+rVV10": -0.58, "rev-vdW-DF2": -0.48, "optB88-vdW": -0.67, "HSE06-D3(BJ)": -0.82, "spread": "0.34 eV (59%)"}, "vibrations": "calculated", "desorption": {"log10_rate_constant_per_second": {"r²SCAN+rVV10": [12.7, "at once", "at once"], "rev-vdW-DF2": ["at once", "at once", "at once"], "optB88-vdW": [11.8, 12.9, "at once"], "HSE06-D3(BJ)": [10.4, 11.8, 12.7]}}}, "reactions": "None was found, of the sorts that are searched."}}, "inhibitor_on_the_clean_surfaces": {"Mo(110)": {"cell": "1.12 nm², 64 atoms before the gas, 3×3 k-points and 510 eV", "whole_molecule": {"held_by": "1 bond between its N and the face's Mo", "shortest_distances_Å": {"its N to the face's Mo": 2.45}, "its_most_stretched_bond": "Si–N, by 5%", "bader_charge_of_the_bound_molecule_e": -0.12, "binding_energy_eV": {"r²SCAN+rVV10": -1.33, "rev-vdW-DF2": -1.1, "optB88-vdW": -1.15, "spread": "0.23 eV (17%)"}, "vibrations": "calculated", "desorption": {"log10_prefactor_per_second_at_400_C": 18.3, "log10_rate_constant_per_second": {"r²SCAN+rVV10": [6.1, 8.9, 10.6], "rev-vdW-DF2": [8.4, 10.6, 12.0], "optB88-vdW": [7.9, 10.3, 11.7], "spread": [2.3, 1.7, 1.4]}}}, "fastest_reaction_by_r²SCAN+rVV10_at_400_C": {"equation": "SiMe₃(NMe₂) → C₅H₁₄NSi* + H*, by C–H scission", "doubts": ["Some of these results are doubtful; see the notes after them."], "sort": "scission of one of its C–H bonds", "lengths_at_its_top_Å": {"C–H, parting": 1.43}, "bader_charge_of_the_gas's_atoms_at_its_end_e": -1.11, "reaction_energy_eV": {"r²SCAN+rVV10": -2.35, "rev-vdW-DF2": -2.03, "optB88-vdW": -1.97, "spread": "0.38 eV (16%)"}, "vibrations": "calculated", "log10_prefactor_per_second_at_400_C": 12.0, "notes_on_the_results": {"doubts": ["By r²SCAN+rVV10 at 400 °C its H could return within a second, so its rate holds only if that H is carried off.", "Its reaction energy is that of a lower form of the product, to which no way was calculated."]}}, "other_reactions": [{"equation": "SiMe₃(NMe₂) → SiC₄H₁₂N* + CH₃*", "doubts": ["Some of these results are doubtful; see the notes after them."], "r²SCAN+rVV10": {"reaction_energy_eV": -2.36}, "notes_on_the_results": {"doubts": ["At 400 °C its product mostly falls back.", "Its reaction energy is that of a lower form of the product, to which no way was calculated."]}}, {"equation": "SiMe₃(NMe₂) → SiMe₃* + NMe₂*", "doubts": ["Some of these results are doubtful; see the notes after them."], "r²SCAN+rVV10": {"reaction_energy_eV": -2.42}, "notes_on_the_results": {"doubts": ["No path was found.", "On its path the molecule comes near its periodic image, so the values include that contact."]}}]}, "chlorinated HfO₂": {"cell": "1.31 nm², 120 atoms before the gas, 1×1 k-points and 540 eV", "whole_molecule": {"held_by": "no bond or hydrogen bond, going by distances", "shortest_distances_Å": {"its H to the face's Cl": 2.81}, "bader_charge_of_the_bound_molecule_e": 0.01, "binding_energy_eV": {"r²SCAN+rVV10": -0.51, "rev-vdW-DF2": -0.46, "optB88-vdW": -0.66, "HSE06-D3(BJ)": -0.63, "spread": "0.20 eV (39%)"}, "vibrations": "calculated", "desorption": {"log10_rate_constant_per_second": {"r²SCAN+rVV10": ["at once", "at once", "at once"], "rev-vdW-DF2": ["at once", "at once", "at once"], "optB88-vdW": [12.0, "at once", "at once"], "HSE06-D3(BJ)": [12.2, "at once", "at once"]}}}, "fastest_reaction_by_r²SCAN+rVV10_at_400_C": {"equation": "Cl* + SiMe₃(NMe₂) → NMe₂* + SiMe₃Cl", "sort": "a swap of its NMe₂ for the face's Cl", "lengths_at_its_top_Å": {"Si–N, parting": 2.43, "Si–Cl, forming": 2.29, "N–Hf, forming": 2.29}, "reaction_energy_with_the_by_product_in_the_gas_eV": {"r²SCAN+rVV10": 0.55, "rev-vdW-DF2": 0.52, "optB88-vdW": 0.48, "HSE06-D3(BJ)": 0.57, "spread": "0.09 eV (16%)"}, "desorption_barrier_of_the_by_product_eV": {"r²SCAN+rVV10": 0.38, "rev-vdW-DF2": 0.35, "optB88-vdW": 0.5, "HSE06-D3(BJ)": 0.5, "spread": "0.15 eV (39%)"}, "vibrations": "calculated", "log10_prefactor_per_second_at_400_C": 9.7}}}, "inhibitor_layers": {"Mo(110)": {"form": "a layer of SiC₅H₁₄N from SiMe₃(NMe₂), held by C–Mo and N–Mo bonds (SiMe₃(NMe₂) → SiC₅H₁₄N* + ½ H₂)", "molecules_in_the_cell": 3, "molecules_per_nm2": 2.0, "height_Å": 5.5, "bonds_to_the_face": {"C–Mo": {"for_each_molecule": 2.3, "mean_Å": 2.36}, "N–Mo": {"for_each_molecule": 1.0, "mean_Å": 2.44}}, "share_of_the_face_hidden_from_above": 0.82, "widest_opening_from_above_Å": 1.9, "widest_opening_with_one_missing_Å": 7.2, "energy_of_adding_the_first_eV": {"r²SCAN+rVV10": -1.64, "rev-vdW-DF2": -1.46, "optB88-vdW": -1.42, "spread": "0.22 eV (13%)"}, "loss_by_heat": {"equation": "C₅H₁₄NSi* → CH₂* + C₄H₁₂NSi*", "doubts": ["Only the scission of one of each molecule's Si–C bonds was searched. Its other bonds may part far sooner.", "Some of these results are doubtful; see the notes after them."], "reaction_energy_eV": {"r²SCAN+rVV10": -0.34, "rev-vdW-DF2": -0.27, "optB88-vdW": -0.13, "spread": "0.21 eV (62%)"}, "vibrations": "calculated and estimated", "log10_rate_of_crossing_its_top_per_molecule_per_second": {"r²SCAN+rVV10": [10.1, 10.6, 11.0], "rev-vdW-DF2": [10.3, 10.8, 11.1], "optB88-vdW": [9.4, 10.1, 10.5], "spread": [0.9, 0.7, 0.6]}, "notes_on_the_results": {"doubts": ["By r²SCAN+rVV10 at 400 °C its product mostly falls back, so its rate of crossing is an upper limit on its decomposing by this path.", "In C₅H₁₄NSi* → CH₂* + C₄H₁₂NSi* nothing was followed to the gas. Its products lie where the path ended, which may be far above their lowest places. So the molecule may decompose nearly as fast as it crosses that top."]}}, "loss_by_H₂": {"equation": "C₅H₁₄NSi* + H₂ → SiMe₃(NMe₂) + H*", "doubts": ["Some of these results are doubtful; see the notes after them."], "reaction_energy_with_the_by_product_in_the_gas_eV": {"r²SCAN+rVV10": 0.46, "rev-vdW-DF2": 0.46, "optB88-vdW": 0.58, "spread": "0.12 eV (26%)"}, "vibrations": "calculated", "notes_on_the_results": {"doubts": ["Its path passes through a minimum at -1.47 eV in r²SCAN+rVV10, and its rate includes the wait there, with another state's vibrations standing in for that minimum's.", "This is of H₂'s binding. The bound molecule has a bond far longer than in the gas (H–H, by 25%), so it's only loosely called whole.", "The layer is crowded, in that its weakest molecule gains 0.4 eV less than a lone one in r²SCAN+rVV10. Any one molecule's loss can relieve that, so a fast loss may only thin the layer."]}}}, "chlorinated HfO₂": {"no_layer": "No layer was built, since by r²SCAN+rVV10 the whole molecule leaves within a second even at 100 °C, and no reaction that was found would leave a lasting product within an hour at 1 kPa and up to 400 °C."}}, "precursor_on_a_layer_with_one_molecule_missing": {"Mo(110)": {"note": "These take the layer as given, though r²SCAN+rVV10 doesn't show it to stay at 250 or 400 or 550 °C.", "cell": "1.54 nm², with 130 atoms in the slab and its layer, 2×2 k-points and a cutoff of 510 eV", "not_searched": ["No further reaction was searched, since in the learned potential the precursor reacts freely with the face itself."], "whole_molecule": {"held_by": "bonding of its Mo to the face's Mo and bonding of its Cl to the face's Mo", "shortest_distances_Å": {"its Cl to the face's Mo": 2.45, "its Mo to the face's Mo": 2.63}, "height_of_its_Mo_above_the_undisturbed_layer's_highest_heavy_atom_Å": -2.5, "bader_charge_of_the_bound_molecule_e": -1.97, "binding_energy_eV": {"r²SCAN+rVV10": -7.35, "rev-vdW-DF2": -6.75, "optB88-vdW": -6.74, "spread": "0.61 eV (8%)"}, "vibrations": "estimated", "desorption": {"log10_prefactor_per_second_at_400_C": 18.1, "log10_rate_constant_per_second": {"r²SCAN+rVV10": [-51.4, -35.9, -26.1], "rev-vdW-DF2": [-45.7, -31.4, -22.4], "optB88-vdW": [-45.6, -31.4, -22.4], "spread": [5.8, 4.5, 3.7]}}}, "fastest_reaction_by_r²SCAN+rVV10_at_400_C": {"equation": "MoCl₅ → MoCl₄* + Cl*", "doubts": ["Some of these results are doubtful; see the notes after them."], "sort": "scission of its Mo–Cl bond", "reaction_energy_eV": {"r²SCAN+rVV10": -7.4, "rev-vdW-DF2": -6.86, "optB88-vdW": -6.82, "spread": "0.58 eV (8%)"}, "vibrations": "from the clean face and estimated", "notes_on_the_results": {"doubts": ["No barrier was found on the path to its product, so its rate is an upper limit.", "That nothing hinders its way from the gas is the learned potential's finding alone."]}}, "other_reactions": [{"equation": "MoCl₅ → its products* (Mo–Cl parted)", "doubts": ["Some of these results are doubtful; see the notes after them."], "r²SCAN+rVV10": {"reaction_energy_eV": -7.59}, "notes_on_the_results": {"doubts": ["No barrier was found.", "That nothing hinders its way from the gas is the learned potential's finding alone."]}}]}}, "comparison": {"about": "These are calculated steps on ideal slabs, and no forecast of whether or where a film grows, even where the methods agree. A rule that we built on such steps called 22 of 50 published cases of selective deposition rightly (44%), where always saying “no selectivity” gets 25. What follows comes from the same states as the rates above. The precursor's uptake is how often an empty site gains it for at least a second. Where the bound molecule stays that long, every collision is assumed to count, less any that a calculated saddle before that state turns back. Otherwise it's the collisions times the chance of its likeliest reaction that leaves its central atom there. It has a range where a product can fall back or carry that atom off, or where the whole molecule, if it ignored its neighbours, would fill most sites but leaves within a second, as the further step that uses that state up takes a second or no time. Where r²SCAN+rVV10 has a by-product leave within that second, its calculated exit is the further step, and gives no range. By our own criterion the inhibitor stays where a lone molecule takes the layer's form within 100 s at 100 Pa, and then can't return to the gas within a second. A form that loses an H to a metal, or an acidic one to a bare metallic nitride's N or a metal's adsorbed O (whose hop to the metal is assumed), stays instead unless it's over 0.2 eV uphill in free energy, with that H adsorbed or gone as H₂ at 0.1 Pa, and always where we lack the H's energy. The layer is then taken to be complete, unless heat removes one of its molecules, or takes one over the top of a scission on a metal (other than a β hydrogen's), within a second, which may only thin it, and the precursor then has no rate. Nor has it where a form that wouldn't last crosses such a top, or loses one of two fragments other than H, sooner than it returns to the gas. Otherwise, where no form stays the surface is taken to be clean, though a few molecules may still break there, and where only another form does, whose layer wasn't calculated, the precursor has no rate. A layer is full by our own cut-off on what a further molecule gains, and a missing molecule's site is as it was before the inhibitor came. Further bonds, cross-links and reactions of a molecule's leftover ligands are left out, and only a few sorts of loss were searched. A form that has given off a by-product is assumed not to return, though on a hydroxylated oxide it might, by taking a neighbouring OH's proton.", "the_inhibitor's_fate": {"Mo(110)": {"note": "These leave out a possible way of decomposing, which wasn't searched.", "r²SCAN+rVV10": ["thins or decomposes", "thins or decomposes", "thins or decomposes"], "rev-vdW-DF2": ["thins or decomposes", "thins or decomposes", "thins or decomposes"], "optB88-vdW": ["thins or decomposes", "thins or decomposes", "thins or decomposes"]}, "chlorinated HfO₂": {"r²SCAN+rVV10": ["reacts too slowly to stay", "reacts too slowly to stay", "reacts too slowly to stay"], "rev-vdW-DF2": ["reacts too slowly to stay", "reacts too slowly to stay", "reacts too slowly to stay"], "optB88-vdW": ["reacts too slowly to stay", "reacts too slowly to stay", "reacts too slowly to stay"], "HSE06-D3(BJ)": ["reacts too slowly to stay", "reacts too slowly to stay", "reacts too slowly to stay"]}}, "at_400_C": {"without the inhibitor": "By r²SCAN+rVV10, on Mo(110) the precursor binds by 6.8 eV and stays, and is assumed to be taken up at every collision, which is an upper limit, as any barrier on its way in is left out. On chlorinated HfO₂ the precursor soon desorbs, and has no reaction, as far as our few DFT runs show, that leaves its central atom there."}}, "run_times": {"about": "Measured hours of all the calculations that this pair draws on, most of which other records share. A card is a GPU.", "programs": ["dft", "dft", "PET-MAD-S 1.6.0", "simple-dftd3 1.7"], "r²SCAN+rVV10": {"core_hours": 1493.34}, "rev-vdW-DF2": {"core_hours": 118.6}, "optB88-vdW": {"core_hours": 108.18}, "HSE06-D3(BJ)": {"core_hours": 35.95, "card_hours": 0.01}, "searches, and other runs": {"core_hours": 315.03, "card_hours": 0.1}}}